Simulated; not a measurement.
{"material": "amorphous Ta₁O₂.₁₄N₀.₂₄ on GaN", "family": "amorphous insulators on GaN and silicon carbide", "design": {"channel": "GaN", "host": "Ta", "guest": null, "share": 0.5, "nitrogen": 0.1}, "what": "one cell of amorphous Ta₁O₂.₁₄N₀.₂₄", "formula": "Ta29N7O62", "method": "Quenched from the melt with the learned potential PET-MAD, which also gave the vibrations, and relaxed with its cell in r²SCAN (our DFT code). The gap with vibrations is from one snapshot, so its difference from the gap at rest is noisy. A gap is at Γ. It passes over one filled level for every 20 anions, and up to as many empty ones that are spread over fewer than ten atoms. The optical permittivity is from r²SCAN in VASP.", "check_against_measurements": {"summary": "Barriers for holes were compared with 18 photoemission values from three groups, mostly of simple oxides on GaN. A change of insulator within one group's values was 0.63 eV off, against 1.03 eV for predicting no change, but among the metal oxides alone it was hardly better than predicting no change. Barriers for electrons failed the same check (1.6 eV off, no better than no change), and oxynitrides, the interface's own dipole and the other properties are unchecked.", "properties": {"barrier for holes": {"bar": "missed, with an error in a change of 0.63 eV, where 0.5 was allowed and predicting no change gives 1.03", "least_change_taken_as_resolved": "0.65 eV"}}, "failed": {"barrier for electrons": "an error in a change of 1.63 eV, against a bar of 0.50 and 1.60 for predicting no change"}}, "known_limit": "Against 12 measured cases on GaN and SiC, ten of this method's conduction edges were within about 0.8 eV, as often high as low. MgO's was about 3 eV too low, and that of an oxide of Al and Ti 1.5 eV too high. So a change in the barrier for electrons between insulators was no better than predicting none.", "caveats": ["By our own rule, a cell is partly crystallised if its cations' strongest Bragg peak is over half a perfect crystal's. Glassy ones have 0.15 to 0.4 of it, and some lie between.", "The hybrid's gaps of these glasses can miss those of real films by about 2 eV either way. Silica's is 9.9 eV against a measured 8.9 (Afanas'ev and Stesmans, 2000), and MgO's barriers on GaN are 2.3 eV for holes and 0.1 for electrons, against a measured 1.2 and 2.8 (Supardan and colleagues, 2019)."], "quench_ps": 13.8, "partly_crystallised": false, "density_g_cm3": 6.866, "optical_permittivity_zz": 4.155, "gap_ev": {"r2scan": 3.303, "hse06": 4.176, "dielectric_dependent_pbe0": 4.855, "dielectric_dependent_pbe0_with_vibrations": 4.915}, "cations": {"Ta": {"anions_around": 5.621, "median_bond_angstrom": 1.963}}, "largest_force_left_ev_angstrom": 0.043, "structure_from_learned_potential": {"lattice_angstrom": [[11.506, 0.0, 0.0], [0.0, 11.506, 0.0], [0.0, 0.0, 11.506]], "sites_fractional": [["N", 0.2692, 0.8601, 0.1741], ["Ta", 0.618, 0.3928, 0.2767], ["Ta", 0.7328, 0.4944, 0.5121], ["Ta", 0.8884, 0.4137, 0.1124], ["O", 0.5871, 0.7983, 0.2474], ["O", 0.4347, 0.0615, 0.7551], ["O", 0.7163, 0.0962, 0.3496], ["Ta", 0.8651, 0.0294, 0.414], ["Ta", 0.9631, 0.2642, 0.86], ["O", 0.9, 0.4912, 0.5378], ["O", 0.4002, 0.8035, 0.8225], ["O", 0.943, 0.0611, 0.2753], ["Ta", 0.9106, 0.0947, 0.1032], ["Ta", 0.5504, 0.8256, 0.898], ["O", 0.1031, 0.2252, 0.9304], ["O", 0.538, 0.265, 0.3494], ["O", 0.8411, 0.1731, 0.5104], ["O", 0.5743, 0.9762, 0.9572], ["Ta", 0.3846, 0.1935, 0.2007], ["O", 0.1768, 0.7344, 0.8845], ["Ta", 0.5602, 0.93, 0.5842], ["Ta", 0.1463, 0.9615, 0.216], ["O", 0.7129, 0.3425, 0.4383], ["O", 0.2568, 0.2997, 0.6828], ["N", 0.4842, 0.0448, 0.1611], ["O", 0.1121, 0.5977, 0.7117], ["O", 0.6552, 0.2131, 0.6364], ["O", 0.7167, 0.8029, 0.887], ["N", 0.0641, 0.0252, 0.0686], ["Ta", 0.1655, 0.4313, 0.7137], ["O", 0.1105, 0.7068, 0.1024], ["O", 0.1524, 0.4722, 0.5496], ["Ta", 0.0675, 0.7593, 0.7629], ["O", 0.746, 0.6579, 0.4909], ["O", 0.7882, 0.006, 0.7789], ["O", 0.4735, 0.3099, 0.7447], ["Ta", 0.5977, 0.1209, 0.0459], ["O", 0.7376, 0.1055, 0.1179], ["O", 0.4356, 0.8101, 0.0453], ["N", 0.8351, 0.6941, 0.2519], ["O", 0.0234, 0.3705, 0.7359], ["Ta", 0.2526, 0.7581, 0.0314], ["O", 0.8031, 0.8815, 0.3878], ["O", 0.3421, 0.1704, 0.3571], ["O", 0.9972, 0.9255, 0.7829], ["Ta", 0.9986, 0.6845, 0.2362], ["O", 0.2297, 0.4451, 0.8726], ["O", 0.0343, 0.8455, 0.2602], ["Ta", 0.6432, 0.1824, 0.4622], ["O", 0.3998, 0.9184, 0.3566], ["O", 0.9761, 0.1454, 0.7165], ["O", 0.9773, 0.9962, 0.5352], ["O", 0.9372, 0.7401, 0.864], ["O", 0.3361, 0.2152, 0.9405], ["O", 0.5043, 0.086, 0.4975], ["O", 0.3189, 0.3467, 0.1429], ["O", 0.1896, 0.0043, 0.365], ["O", 0.992, 0.5138, 0.1795], ["Ta", 0.6327, 0.3197, 0.7763], ["O", 0.5936, 0.8213, 0.479], ["O", 0.6184, 0.2101, 0.9022], ["N", 0.2589, 0.107, 0.1375], ["O", 0.5695, 0.6645, 0.9552], ["O", 0.9854, 0.7288, 0.61], ["Ta", 0.3147, 0.9319, 0.7619], ["Ta", 0.3232, 0.4429, 0.0094], ["Ta", 0.3488, 0.1986, 0.7813], ["O", 0.0543, 0.6357, 0.3866], ["N", 0.1785, 0.8722, 0.6815], ["Ta", 0.8081, 0.1274, 0.6718], ["O", 0.3864, 0.9256, 0.5905], ["O", 0.6741, 0.4464, 0.8704], ["Ta", 0.0917, 0.0219, 0.6626], ["O", 0.7084, 0.0192, 0.5644], ["Ta", 0.8538, 0.8857, 0.8812], ["O", 0.2147, 0.0831, 0.5648], ["Ta", 0.4497, 0.8867, 0.2004], ["O", 0.8871, 0.1482, 0.9458], ["O", 0.6612, 0.4537, 0.6461], ["Ta", 0.33, 0.0352, 0.4538], ["N", 0.2112, 0.0811, 0.7896], ["O", 0.6269, 0.5268, 0.3726], ["O", 0.5544, 0.4875, 0.1582], ["O", 0.8048, 0.2677, 0.7681], ["O", 0.9256, 0.3951, 0.9523], ["O", 0.9432, 0.2562, 0.1385], ["Ta", 0.0308, 0.5878, 0.5412], ["O", 0.7692, 0.5247, 0.0627], ["O", 0.4695, 0.4376, 0.9544], ["O", 0.761, 0.3612, 0.2139], ["Ta", 0.7141, 0.7494, 0.3524], ["Ta", 0.6162, 0.5226, 0.0043], ["Ta", 0.1948, 0.0871, 0.9812], ["O", 0.2616, 0.9323, 0.9408], ["O", 0.8613, 0.9359, 0.0311], ["O", 0.5817, 0.866, 0.7296], ["O", 0.5344, 0.256, 0.1241], ["O", 0.3126, 0.599, 0.0521]]}, "structure_after_r2scan": {"lattice_angstrom": [[11.617, -0.06, 0.076], [-0.06, 11.518, 0.412], [0.076, 0.412, 11.471]], "sites_fractional": [["N", 0.2692, 0.8502, 0.1797], ["Ta", 0.6338, 0.4197, 0.2952], ["Ta", 0.7417, 0.5069, 0.5298], ["Ta", 0.8888, 0.4193, 0.105], ["O", 0.5852, 0.7909, 0.2549], ["O", 0.43, 0.06, 0.7505], ["O", 0.7116, 0.1036, 0.3482], ["Ta", 0.8512, 0.0304, 0.4151], ["Ta", 0.9602, 0.2718, 0.8529], ["O", 0.9046, 0.4981, 0.5558], ["O", 0.3928, 0.8035, 0.8342], ["O", 0.9373, 0.0618, 0.2784], ["Ta", 0.9056, 0.0929, 0.1046], ["Ta", 0.5477, 0.82, 0.9032], ["O", 0.1002, 0.2249, 0.9213], ["O", 0.552, 0.2828, 0.3488], ["O", 0.8286, 0.1851, 0.4953], ["O", 0.5668, 0.9691, 0.956], ["Ta", 0.3806, 0.1834, 0.1787], ["O", 0.1752, 0.7325, 0.883], ["Ta", 0.5649, 0.9289, 0.5844], ["Ta", 0.15, 0.954, 0.2181], ["O", 0.7092, 0.3627, 0.4557], ["O", 0.266, 0.3124, 0.6787], ["N", 0.4789, 0.0296, 0.1586], ["O", 0.0946, 0.5968, 0.722], ["O", 0.6604, 0.2018, 0.6375], ["O", 0.7135, 0.8062, 0.9069], ["N", 0.0598, 0.0263, 0.0733], ["Ta", 0.1741, 0.4403, 0.7104], ["O", 0.1069, 0.7201, 0.0979], ["O", 0.1708, 0.5089, 0.5522], ["Ta", 0.065, 0.7577, 0.7666], ["O", 0.7554, 0.6699, 0.5107], ["O", 0.7926, 0.0046, 0.7778], ["O", 0.4832, 0.3022, 0.7429], ["Ta", 0.599, 0.1032, 0.0444], ["O", 0.7355, 0.085, 0.1226], ["O", 0.437, 0.7977, 0.0541], ["N", 0.8319, 0.6958, 0.2564], ["O", 0.0349, 0.3707, 0.7232], ["Ta", 0.2522, 0.7626, 0.0303], ["O", 0.7978, 0.8821, 0.3874], ["O", 0.357, 0.1609, 0.341], ["O", 0.0027, 0.9257, 0.7885], ["Ta", 0.993, 0.6849, 0.2326], ["O", 0.2302, 0.4513, 0.8689], ["O", 0.031, 0.8422, 0.2612], ["Ta", 0.6467, 0.1893, 0.4634], ["O", 0.3983, 0.9086, 0.3631], ["O", 0.9821, 0.1504, 0.7199], ["O", 0.9508, 0.0183, 0.5566], ["O", 0.9306, 0.736, 0.8631], ["O", 0.3334, 0.2043, 0.9338], ["O", 0.5094, 0.0845, 0.4956], ["O", 0.31, 0.3379, 0.1345], ["O", 0.193, 0.9929, 0.3656], ["O", 0.9894, 0.5202, 0.1682], ["Ta", 0.6413, 0.3063, 0.7736], ["O", 0.592, 0.8207, 0.4858], ["O", 0.6306, 0.1863, 0.8939], ["N", 0.2542, 0.0956, 0.1305], ["O", 0.5665, 0.651, 0.9363], ["O", 0.9985, 0.7454, 0.5999], ["Ta", 0.3125, 0.9306, 0.7605], ["Ta", 0.3153, 0.4504, 0.0079], ["Ta", 0.3504, 0.1987, 0.7751], ["O", 0.0462, 0.6305, 0.3819], ["N", 0.1772, 0.8786, 0.682], ["Ta", 0.8235, 0.1246, 0.6615], ["O", 0.3885, 0.9239, 0.5938], ["O", 0.6707, 0.4154, 0.8863], ["Ta", 0.0944, 0.0302, 0.6652], ["O", 0.7139, 0.0144, 0.562], ["Ta", 0.8543, 0.883, 0.8855], ["O", 0.2154, 0.0832, 0.5545], ["Ta", 0.446, 0.873, 0.2071], ["O", 0.8825, 0.1548, 0.9468], ["O", 0.6655, 0.4587, 0.663], ["Ta", 0.3337, 0.0278, 0.4498], ["N", 0.2092, 0.0832, 0.783], ["O", 0.644, 0.5583, 0.3797], ["O", 0.5591, 0.4831, 0.1607], ["O", 0.8144, 0.2688, 0.7513], ["O", 0.9295, 0.3993, 0.9434], ["O", 0.9282, 0.2565, 0.1349], ["Ta", 0.0322, 0.6015, 0.546], ["O", 0.768, 0.5236, 0.0499], ["O", 0.4608, 0.4413, 0.9555], ["O", 0.7701, 0.3798, 0.2286], ["Ta", 0.7124, 0.7446, 0.3572], ["Ta", 0.6135, 0.5107, 0.999], ["Ta", 0.1863, 0.0858, 0.9747], ["O", 0.2543, 0.9299, 0.9416], ["O", 0.8689, 0.9333, 0.0308], ["O", 0.5797, 0.8602, 0.7349], ["O", 0.5246, 0.2385, 0.0957], ["O", 0.3043, 0.6, 0.0561]]}, "run_times": ["r²SCAN and HSE06 on the channel's crystal in our DFT code (4 atoms): 11 s on 16 vCPUs (Intel Xeon).", "melt, quench and vibrations of the glass with PET-MAD, 6 runs (98 atoms): 808 to 2,066 s each on 4 vCPUs (AMD EPYC, Intel Xeon).", "r²SCAN relaxation of the glass in our DFT code, 6 runs (98 atoms): 106 to 384 s each on 16 vCPUs (AMD EPYC).", "levels of the glass in our DFT code, once with HSE06 and twice with dielectric-dependent PBE0, 6 runs (98 atoms): 179 to 394 s each on 16 vCPUs (AMD EPYC).", "melt and quench of the insulator on the channel with PET-MAD, 10 runs (278 atoms): 746 to 6,553 s each on 16 vCPUs (AMD EPYC, Intel Xeon).", "r²SCAN relaxation of the stack in our DFT code, 10 runs (368 atoms): 417 to 1,246 s each on 16 vCPUs (AMD EPYC, Intel Xeon)."]}